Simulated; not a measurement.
{"formula": "K2Np3TiO12", "space_group": "R-3m", "property": "effective masses", "method": {"name": "r²SCAN without spin–orbit coupling or phonons, as the bare bands' conductivity masses, averaged over each edge's carriers at 300 K", "program": "The DFT code and BoltzTraP2 26.3.1"}, "notes": ["A carrier's mass is the harmonic mean over directions.", "The distance to the next band is the least at one k-point, among the states within 0.1 eV of the edge.", "The masses are averaged over magnetic domains.", "The moments are held in their order, which a real crystal may have lost at 300 K. Another order, even of nearly the same energy, can halve or double a heavy mass.", "Values are capped at 50 mₑ. A heavier mass is only rough, and the interpolation's noise can make it far too light.", "In reality an actinide's 5f bands are much changed by spin–orbit coupling and by correlation, which are left out, so the figures for any edge that is made of them are only a rough guide.", "The remaining notes are on the crystal's structure and ground state.", "A partly filled 5f shell has several states in r²SCAN, and a calculation can end in one that is up to 0.1 eV per atom above the lowest, with another gap and another ranking of the magnetic orders.", "The ground state's moments on neptunium are the spins alone, without the orbital moments that spin–orbit coupling brings. The real moments on neptunium, and their order, may be quite different, or they may vanish.", "r²SCAN puts the filled 5f levels of neptunium too high and the empty ones too low, so the real gap may be much wider than r²SCAN's, as it was by 1.5 to 2 eV in our tests of three dioxides.", "With spin–orbit coupling a gap in r²SCAN is usually too narrow, so it needn't be nearer the real one than the gap without.", "r²SCAN can choose the wrong magnetic order, or give one to a crystal that really has none."], "caution": "Some of these results are doubtful; see the notes after them.", "structure": {"cell": {"a": 7.77, "c": 17.703}, "sites": [["K", "6c", 0, 0, 0.3532], ["Np", "9d", 0.5, 0, 0.5], ["Ti", "3a", 0, 0, 0], ["O", "18h", 0.1207, 0.8793, 0.9392], ["O", "18h", 0.1274, 0.8726, 0.197]], "relaxed_in": "r²SCAN", "starting_structure": "a calculated one from the Alexandria database"}, "values": {"electron_mass_mₑ": 3.7, "electron_masses_by_direction_mₑ": {"in the ab plane": 2.5, "along c": "over 50"}, "electron_density_of_states_mass_mₑ": 4.6, "effective_density_of_conduction_states_at_300_K_per_cm3": 2.5e+20, "distance_to_the_next_conduction_band_of_its_spin_eV": 0.0, "hole_mass_mₑ": "over 50", "hole_masses_by_direction_mₑ": {"in the ab plane": 49, "along c": "over 50"}, "hole_density_of_states_mass_mₑ": 23, "effective_density_of_valence_states_at_300_K_per_cm3": 2.7e+21, "distance_to_the_next_valence_band_of_its_spin_eV": 0.0}, "ground_state": {"method": "r²SCAN", "program": "dft", "energy_above_hull_meV_per_atom": 71, "magnetic_order": "antiferromagnetic", "kind_of_order_is_decided_in_this_method": false}, "notes_on_the_results": {"notes": ["Electrons: 2.48 mₑ in the ab plane and 120 along c, with a harmonic mean of 3.68. Their density-of-states mass, with all bands and valleys, is 4.62 mₑ. At the edge's own wavevector, the next band of its spin lies 0.06 eV higher. Among the states within 0.1 eV of the edge, that vertical distance falls to zero.", "Holes: 49.2 mₑ in the ab plane and over 71000 along c, with a harmonic mean of 74. Their density-of-states mass, with all bands and valleys, is 22.6 mₑ. At the edge's own wavevector, the next band of its spin lies 0.05 eV lower. Among the states within 0.1 eV of the edge, that vertical distance falls to zero.", "The gap of these bands, 1.69 eV, is well under HSE06's, 3.37, so their edges may be other states than the real ones, or have other shapes.", "The magnetic cell is twice as large as the crystal's primitive cell. That folds the bands, so the next band can be the same one, brought from another wavevector.", "The remaining notes are on the crystal's structure and ground state.", "The magnetic order is undecided, since the lowest states are too close to rank with confidence.", "The ground state's band edges weren't searched for again with spin–orbit coupling, so its gap with that may be too wide."], "on_the_method": {"known_error": "We have no test on magnets or on bands as narrow as its electrons' and holes', whose masses depend strongly on the functional, and whose real carriers often hop as small polarons."}}, "run_times": {"this_property": ["r²SCAN single point with band energies, 8 runs (36 atoms, 98 k-points, spin-polarised): from 98 s (bands at 1 k-point) to 6.8 min (bands at 160 k-points) on 16 vCPUs, summing to 32 min.", "BoltzTraP2, band interpolation and Boltzmann transport (36 atoms, 32 bands, 301 irreducible k-points): 8 s on 4 vCPUs (AMD EPYC).", "Together these used 8.7 vCPU-hours."]}}